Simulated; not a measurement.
{"formula": "Ca2In5Sn5", "space_group": "P-1", "property": "Bader charges", "method": {"name": "r²SCAN, with Bader's analysis of the density", "program": "our DFT code", "known_error": "In our tests on over 100 crystals, our DFT code's and VASP's mean charges of an element differed by 0.01 e in the median, and by about 0.3 e at most, in perchlorates, where our DFT code's match a calculation with all the electrons."}, "notes": ["Sites are numbered by element in the order of the structure's list, and are given only where an element's atoms differ by 0.05 e or more.", "A Bader charge is not an oxidation state: in a salt it's usually smaller, and in an alloy it also counts how the atoms share the space.", "Our own script averages the atoms' charges, and gives any maximum of the density on a bond between two like atoms of a non-metal or metalloid to those atoms.", "Electrons between the atoms, as in an electride, count as an atom's unless the density has a maximum there.", "The values leave out spin–orbit coupling.", "The remaining notes are on the crystal's structure and ground state.", "The crystal's structure is within 0.1 Å of space group C2/m.", "r²SCAN puts grey tin, the reference for Sn, about 0.1 eV per atom too far below white tin, the metal (against the real difference in Mehl et al., arXiv:2010.07168). So a metal's formation energy can be about 0.1 eV too high for each Sn atom, as our fit to measured intermetallics also finds, with a wide scatter. That changes its energy above the hull only where elemental Sn is a competing phase."], "caution": "The crystal's structure or ground state is in some doubt; see the notes after the results.", "values": {"mean_charges_e": {"Ca": 1.37, "In": -0.13, "Sn": -0.42}, "charges_of_unlike_sites_e": {"In1": -0.01, "In2": -0.1, "In3": -0.22, "Sn1": -0.6, "Sn2": -0.36, "Sn3": -0.39}, "mean_basin_volumes_Å3": {"Ca": 15.7, "In": 27.5, "Sn": 32.3}}, "structure": {"cell": {"a": 4.465, "b": 6.962, "c": 11.749, "alpha": 73.63, "beta": 79.12, "gamma": 71.56}, "sites": [["Ca", "2i", 0.0616, 0.621, 0.2559], ["In", "1a", 0, 0, 0], ["In", "2i", 0.1635, 0.172, 0.4998], ["In", "2i", 0.2621, 0.7744, 0.7019], ["Sn", "1h", 0.5, 0.5, 0.5], ["Sn", "2i", 0.3294, 0.3717, 0.9685], ["Sn", "2i", 0.3883, 1.0267, 0.1943]], "relaxed_in": "r²SCAN", "starting_structure": "a calculated one from the Alexandria database"}, "ground_state": {"method": "r²SCAN", "program": "our DFT code", "energy_above_hull_meV_per_atom": 82, "magnetic_order": "none"}, "notes_on_the_results": {"notes": ["The remaining notes are on the crystal's structure and ground state.", "The crystal's relaxation moved far from the starting structure."]}, "run_times": {"this_property": ["Our DFT code, r²SCAN single point with Bader charges (12 atoms, 308 k-points): 38 s on 16 vCPUs (Intel Xeon)."]}}